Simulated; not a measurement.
{"formula": "MgMn3TiO8", "space_group": "C2/m", "property": "orbital make-up of the electronic states", "method": {"name": "r²SCAN+U (U = 1.7 eV on Mn and 1.4 eV on Ti), with Löwdin's projections of the states", "program": "our DFT code", "known_error": "In our tests on eleven compounds of Cr to Ni, VASP's U, which acts on other orbitals than our DFT code's, gave the d states 1 to 9 points more of the valence edge, in one made the lowest empty state another band's, and moved the d states' centre up by up to 0.4 eV and the anion's p down by up to 0.6 in the five where those were compared, while another choice of orbitals often changes a share by 10 to 60% of itself."}, "notes": ["Our DFT code projects the states on free atoms' orbitals, made orthogonal by Löwdin's method, and our own script averages over energy, so counts and shares are approximate.", "A shell's centre is the mean energy of the middle 80% of its filled states, over all its element's atoms, and its marks are the means around their 10% and 90% points. Its count includes its share of the bonds, so a formally empty shell has one too.", "What a shell has below the lowest energy that is counted, as in the 2s bands of N, O and F, is left out, so its count can be short.", "Energies are from the valence-band top, and states are counted down to −12 eV. A shell may have gaps between its marks, so its centre is a mean and needn't be a level. Weight in a distant band can pull a mark far out, and the centre too.", "The U lowers the filled states of the shell that it acts on and raises the empty ones, so these figures depend on its size.", "The shares of the highest filled and the lowest empty state are means over any states that are degenerate with them. Those within 0.3 eV can differ, since a flatter band nearby can outweigh that state.", "The rest of the states lies in shells that aren't named, such as most elements' outer s, or in no orbital, as between the atoms. Most metals' empty p shells aren't projected on, so their neighbours' counts and shares take in part of that weight.", "The remaining notes are on the crystal's structure and ground state.", "In our tests on oxides of divalent Mn or Ni, the gap in r²SCAN with a U was mostly too narrow, by up to 1.8 eV.", "r²SCAN+U can choose the wrong magnetic order, or give one to a crystal that really has none."], "caution": "The crystal's structure or ground state is in some doubt; see the notes after the results.", "structure": {"cell": {"a": 10.163, "b": 5.827, "c": 6.212, "beta": 124.22}, "sites": [["Mg", "2a", 0, 0, 0], ["Mn", "2d", 0, 0.5, 0.5], ["Mn", "4e", 0.25, 0.25, 0], ["Ti", "2b", 0, 0.5, 0], ["O", "4i", 0.2457, 0, 0.1953], ["O", "4i", 0.2637, 0, 0.8089], ["O", "8j", 0.0238, 0.2635, 0.8022]], "relaxed_in": "r²SCAN+U (U = 1.7 eV on Mn and 1.4 eV on Ti)", "starting_structure": "a calculated one from the Materials Project"}, "values": {"filled_shells": {"Mn 3d": {"electrons_per_atom": 4.9, "centre_eV": -3.97, "lower_mark_eV": -6.4, "upper_mark_eV": -1.3}, "Ti 3d": {"electrons_per_atom": 1.9, "centre_eV": -4.42, "lower_mark_eV": -6.0, "upper_mark_eV": -2.7}, "O 2p": {"electrons_per_atom": 5.0, "centre_eV": -3.65, "lower_mark_eV": -5.8, "upper_mark_eV": -1.7}}, "shares_within_0.3_eV_of_the_valence_band_top_percent": {"Mn 3d": 51, "O 2p": 44, "Ti 3d": 2, "the rest": 3}, "shares_within_0.3_eV_of_the_conduction_band_bottom_percent": {"Mn 3d": 47, "O 2p": 33, "Ti 3d": 13, "the rest": 6}, "shares_of_the_highest_filled_state_percent": {"Mn 3d": 49, "O 2p": 47, "Ti 3d": 2, "the rest": 3}, "shares_of_the_lowest_empty_state_percent": {"Mn 3d": 48, "O 2p": 31, "Ti 3d": 14, "the rest": 6}}, "ground_state": {"method": "r²SCAN+U", "program": "our DFT code", "energy_above_hull_meV_per_atom": 102, "magnetic_order": "antiferromagnetic"}, "notes_on_the_results": {"notes": ["The remaining notes are on the crystal's structure and ground state.", "Another structure of this formula, one from the Materials Project in space group Cm, lies 10 meV per atom below the crystal.", "In rougher runs, whose k-points may differ, another magnetic order lies only 1.3 meV per Mn above the one that is given, and has a gap in r²SCAN+U that is about 0.3 eV narrower."]}, "run_times": {"this_property": ["Our DFT code, r²SCAN+U single point with density of states (26 atoms, 75 k-points, 726-point k-mesh for the density of states, spin-polarised): 95 s on 16 vCPUs (AMD EPYC)."]}}